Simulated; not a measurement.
{"formula": "SrNb2O6", "space_group": "P2_1/c", "property": "point defect", "of": {"defect": "Tb on Sr's site"}, "method": {"name": "HSE06 supercell at one k-point, with the atoms held where r²SCAN left them after a search in PBEsol, and corrected for its size, with the 4f electrons of Tb held in the core, as many as Tb³⁺ has", "program": "VASP 6.6.1, with our DFT code for the band gap and the permittivities, and pydefect 0.10.1 for the correction", "known_error": "This sort of defect wasn't checked systematically, but donors' levels deeper than 0.1 eV were 0.3 eV from measured ones on average, and anion vacancies' 0.5 eV; any level at which the 4f shell of Tb gains or loses an electron is missing, and so is any charge that needs one."}, "notes": ["Charges from +1 to −1 were calculated, in a supercell of 72 atoms whose images lie 9.5 Å apart. There, at one mean-value k-point, away from Γ, VASP relaxed eight defect structures with PBEsol, and then, with r²SCAN, the best at each charge that the defect held. A relaxation stops, often at its first step in the second functional, once it is predicted to gain under 4 meV more in the first or 8 meV in the second, and that gain is counted. One that runs out of steps may have up to 50 meV left. The size correction (after Kumagai and Oba) uses a static permittivity of 16 to 51 by axis.", "Only the nearest neighbours are listed, so longer bonds may be left out.", "In such a compound of Nb, HSE06's gap may be too wide as well as too narrow, and the levels' depths err with it.", "The remaining notes are on the crystal's structure and ground state.", "In a wide-gap oxide of Ti, V, Nb, Ta, Mo or W, the gap in r²SCAN is typically 0 to 15% below the measured edge of absorption, by our tests."], "caution": "Some of these results are doubtful; see the notes after them.", "values": {"host_band_gap_eV": 4.53, "stable_charges": [1, 0], "further_charges_may_be_stable": true, "transition_levels": [{"charges": "+1/0", "above_valence_band_eV": null, "below_conduction_band_eV": null}]}, "structure": {"cell": {"a": 7.717, "b": 5.601, "c": 11.046, "beta": 90.32}, "sites": [["Sr", "4e", 0.2499, 0.0352, 0.0391], ["Nb", "4e", 0.0122, 0.5258, 0.144], ["Nb", "4e", 0.4765, 0.0336, 0.3573], ["O", "4e", 0.0336, 0.7187, 0.9743], ["O", "4e", 0.0483, 0.6373, 0.712], ["O", "4e", 0.2486, 0.1408, 0.3711], ["O", "4e", 0.2508, 0.0328, 0.6462], ["O", "4e", 0.4491, 0.6421, 0.7129], ["O", "4e", 0.4668, 0.7195, 0.9743]], "relaxed_in": "r²SCAN", "starting_structure": "a measured one from the Crystallography Open Database"}, "ground_state": {"method": "r²SCAN", "program": "our DFT code", "energy_above_hull_meV_per_atom": 0, "magnetic_order": "none"}, "notes_on_the_results": {"notes": ["VASP then ran HSE06 on two of the defect's structures and on the perfect cell, with the atoms held. Those are the states that were stable in r²SCAN or might become so, and the hybrid hasn't tested any other charge. The valence-band top is the perfect cell's highest level, moved by r²SCAN's step from its k-point to the true top, and the gap of 4.5 eV is HSE06's by our DFT code.", "As the Fermi level rises through the gap, the defect's charge goes from +1 to 0. (+1/0) isn't settled: at a charge of 0, the study in r²SCAN, with self-interaction taken out, traps its electron, and the hybrid binds it less than that study does, and by under 0.6 eV if at all, on a structure from that study. It isn't known whether the defect can turn negative.", "Counting from the valence-band top, the study from r²SCAN's energies, in the same gap, has (+1/0) at 4.22 eV. That study's energy at a charge of 0 isn't plain r²SCAN's, whose self-interaction tends to spread a carrier. The trapped electron's energy is taken from its orbital, as calculated in the same structure without that carrier. Not all of that study's levels are settled.", "At a charge of +1, it has 8 O at 2.37 to 2.47 Å, where Sr had 8 O at 2.54 to 2.69 Å.", "With self-interaction taken out, the study in r²SCAN traps an electron 0.32 eV from the conduction-band bottom, at a charge of 0. Methods can differ by half an eV or more on such a carrier, even on one structure.", "The 4f electrons of Tb are held in the core, so any band edge, level or trapping that they would bring is left out. At a charge of −1 the extra electrons spread widely from each of the search's usual starting structures that settled in PBEsol, whose conduction band lies too low. So four distorted starting structures were relaxed again at a k-point where that band lies 0.07 eV higher. None gave a settled structure with those electrons localised in the gap. A DX centre isn't ruled out.", "These further numbers aren't settled. A state at a charge of 0 isn't counted, since a carrier is bound less than in r²SCAN with its self-interaction taken out. If it is counted, then by HSE06's own states, at +1 and 0, (+1/0) lies 0.24 eV below the conduction-band bottom.", "No starting structure put a second electron into the first one's distortion, so a state with two may lie lower than any here, which would deepen its level or add one."]}, "run_times": {"this_property": ["Our DFT code, r²SCAN single point, 2 runs (36 atoms): 22 s (24 k-points) and 54 s (90 k-points) on 4 vCPUs (Intel Xeon 6975P-C).", "Our DFT code, HSE06 single point (36 atoms, 18 k-points): 1.7 min on 16 vCPUs (AMD EPYC 9R45).", "Our DFT code, r²SCAN single point with band energies (36 atoms, 48 k-points, bands at 4 k-points): 35 s on 4 vCPUs (Intel Xeon 6975P-C).", "Our DFT code, r²SCAN DFPT Γ-point phonons, permittivity and Born charges with their ground state (36 atoms, 24 k-points, further k-points of its own for the field's response): 7 s on one H100 GPU.", "pydefect, finite-size charge corrections, 15 runs: 2 to 4 s each on 4 vCPUs, summing to 37 s.", "Its runs, timed or not, include those on the perfect crystal, and the semilocal search for the defect's structures."]}}